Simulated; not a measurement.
{"formula": "C4H6AgF6N2Sb", "space_group": "P2_1/c", "property": "orbital make-up of the electronic states", "method": {"name": "r²SCAN+rVV10, with Löwdin's projections of the states", "program": "our DFT code", "known_error": "In our tests on 61 crystals, our DFT code and VASP agreed within 0.05 eV on a centre and 1 point on a share nine times in ten, but another choice of orbitals often changes a share by 10 to 60% of itself, and typically moves a centre by 0.1 eV, or by 0.3 for an early metal's d and 0.7 for a metal's p."}, "notes": ["Our DFT code projects the states on free atoms' orbitals, made orthogonal by Löwdin's method, and our own script averages over energy, so counts and shares are approximate.", "A shell's centre is the mean energy of the middle 80% of its filled states, over all its element's atoms, and its marks are the means around their 10% and 90% points. Its count includes its share of the bonds, so a formally empty shell has one too.", "What a shell has below the lowest energy that is counted, as in the 2s bands of N, O and F, is left out, so its count can be short.", "Energies are from the valence-band top, and states are counted down to −12 eV, or −17 for Sb 5s. A shell may have gaps between its marks, so its centre is a mean and needn't be a level. Weight in a distant band can pull a mark far out, and the centre too.", "The shares of the highest filled and the lowest empty state are means over any states that are degenerate with them. Those within 0.3 eV can differ, since a flatter band nearby can outweigh that state.", "The rest of the states lies in shells that aren't named, such as most elements' outer s, or in no orbital, as between the atoms. Most metals' empty p shells aren't projected on, so their neighbours' counts and shares take in part of that weight.", "These states are calculated without spin–orbit coupling, which would split Sb 5p.", "The remaining notes are on the crystal's structure and ground state.", "r²SCAN+rVV10 puts Cu's and Ag's filled d levels too high, so such a compound's gap is typically 0.6 to 1.1 eV too narrow, and can close."], "structure": {"cell": {"a": 7.732, "b": 8.599, "c": 8.9, "beta": 125.74}, "sites": [["Ag", "2a", 0, 0, 0], ["Sb", "2c", 0, 0, 0.5], ["C", "4e", 0.4016, 0.1736, 0.064], ["C", "4e", 0.4529, 0.7275, 0.9418], ["N", "4e", 0.2844, 0.0951, 0.0686], ["H", "4e", 0.316, 0.7054, 0.4111], ["H", "4e", 0.3987, 0.6348, 0.8398], ["H", "4e", 0.465, 0.1779, 0.4196], ["F", "4e", 0.0754, 0.0609, 0.3399], ["F", "4e", 0.1203, 0.6993, 0.026], ["F", "4e", 0.2686, 0.0695, 0.7052]], "relaxed_in": "r²SCAN+rVV10", "starting_structure": "a measured one from the Crystallography Open Database"}, "values": {"filled_shells": {"Ag 4d": {"electrons_per_atom": 9.8, "centre_eV": -1.4, "lower_mark_eV": -3.8, "upper_mark_eV": -0.4}, "Sb 5s": {"electrons_per_atom": 0.6, "centre_eV": -9.53, "lower_mark_eV": -9.5, "upper_mark_eV": -9.5}, "Sb 5p": {"electrons_per_atom": 0.8, "centre_eV": -6.4, "lower_mark_eV": -6.6, "upper_mark_eV": -4.9}, "C 2p": {"electrons_per_atom": 2.7, "centre_eV": -5.08, "lower_mark_eV": -7.0, "upper_mark_eV": -2.5}, "N 2p": {"electrons_per_atom": 3.7, "centre_eV": -3.96, "lower_mark_eV": -6.7, "upper_mark_eV": -2.2}, "H 1s": {"electrons_per_atom": 0.6, "centre_eV": -5.25, "lower_mark_eV": -7.2, "upper_mark_eV": -2.8}, "F 2p": {"electrons_per_atom": 5.6, "centre_eV": -4.3, "lower_mark_eV": -6.7, "upper_mark_eV": -3.3}}, "shares_within_0.3_eV_of_the_valence_band_top_percent": {"Ag 4d": 66, "N 2p": 8, "F 2p": 5, "C 2p": 2, "the rest": 19}, "shares_within_0.3_eV_of_the_conduction_band_bottom_percent": {"Sb 5s": 48, "F 2p": 33, "H 1s": 2, "Ag 4d": 1, "C 2p": 1, "N 2p": 1, "the rest": 14}, "shares_of_the_highest_filled_state_percent": {"Ag 4d": 67, "N 2p": 8, "F 2p": 5, "C 2p": 2, "the rest": 18}, "shares_of_the_lowest_empty_state_percent": {"Sb 5s": 40, "F 2p": 26, "Ag 4d": 4, "H 1s": 4, "N 2p": 2, "the rest": 24}}, "ground_state": {"method": "r²SCAN+rVV10", "program": "our DFT code", "energy_above_hull_meV_per_atom": 222, "magnetic_order": "none"}, "notes_on_the_results": {"notes": ["The remaining notes are on the crystal's structure and ground state.", "Its volume ends 7% smaller than in the measured structure from which it began. The calculation leaves out thermal and zero-point expansion."]}, "run_times": {"this_property": ["Our DFT code, r²SCAN+rVV10 single point with density of states (40 atoms, 48 k-points, 448-point k-mesh for the density of states): 52 s on 16 vCPUs (AMD EPYC)."]}}